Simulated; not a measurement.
{"formula": "ZnS", "space_group": "R3m", "property": "point defect", "of": {"defect": "S on Zn's site", "site": ["Zn", "3a", 0, 0, 0]}, "method": {"name": "DD-RSH-CAM supercell at one k-point, with the atoms held where r²SCAN left them after a search in PBEsol, and corrected for its size", "program": "VASP 6.6.1, with our DFT code for the band gap and the permittivities, and pydefect 0.10.1 for the correction", "known_error": "This sort of defect wasn't checked systematically, but donors' levels deeper than 0.1 eV were 0.4 eV from measured ones on average, and anion vacancies' 0.2 eV."}, "notes": ["Only the nearest neighbours are listed, so longer bonds may be left out.", "The remaining notes are on the crystal's structure and ground state.", "The gap in r²SCAN is typically 20 to 30% too narrow, by our tests."], "caution": "Some of these results are doubtful; see the notes after them.", "values": {"host_band_gap_eV": 4.14, "stable_charges": [2, 1, 0, -1, -2], "transition_levels": [{"charges": "+2/+1", "above_valence_band_eV": 0.43, "below_conduction_band_eV": 3.7}, {"charges": "+1/0", "above_valence_band_eV": 1.12, "below_conduction_band_eV": 3.02}, {"charges": "0/-1", "above_valence_band_eV": 2.63, "below_conduction_band_eV": 1.5}, {"charges": "-1/-2", "above_valence_band_eV": 2.66, "below_conduction_band_eV": 1.48}]}, "structure": {"cell": {"a": 3.807, "c": 46.802}, "sites": [["Zn", "3a", 0, 0, 0], ["Zn", "3a", 0, 0, 0.1334], ["Zn", "3a", 0, 0, 0.2667], ["Zn", "3a", 0, 0, 0.4001], ["Zn", "3a", 0, 0, 0.5335], ["S", "3a", 0, 0, 0.0499], ["S", "3a", 0, 0, 0.1833], ["S", "3a", 0, 0, 0.3166], ["S", "3a", 0, 0, 0.45], ["S", "3a", 0, 0, 0.5834]], "relaxed_in": "r²SCAN", "starting_structure": "a measured one from the Crystallography Open Database"}, "ground_state": {"method": "r²SCAN", "program": "our DFT code", "energy_above_hull_meV_per_atom": 0, "magnetic_order": "none"}, "notes_on_the_results": {"notes": ["Charges from +4 to −2 were calculated, in a supercell of 70 atoms whose images lie 10.1 Å apart. There, at one k-point, VASP relaxed 27 defect structures with PBEsol, and then, with r²SCAN, the best at each charge that the defect held. A relaxation stops, often at its first step in the second functional, once it is predicted to gain under 4 meV more in the first or 8 meV in the second, and that gain is counted. One that runs out of steps may have up to 50 meV left. The size correction (after Kumagai and Oba) uses a static permittivity of 8.3 to 8.7 by axis. Of three sites it is on the one that is lowest at a charge of +4, by 0.02 and 0.02 eV in PBEsol. Its other charges were started only there, and on another site its levels may differ. Of the five sites that Zn has, only three were calculated.", "VASP then ran DD-RSH-CAM on five of the defect's structures and on the perfect cell, with the atoms held. Those are the states that were stable in r²SCAN or might become so, and the hybrid hasn't tested any other charge. The valence-band top is the perfect cell's highest level, moved by r²SCAN's step from its k-point to the true top, and the gap of 4.1 eV is DD-RSH-CAM's by our DFT code. DD-RSH-CAM's share of exact exchange falls from 100% at short range to 18% at long range, which is the inverse of the crystal's electronic permittivity, and is half way between at 0.4 Å.", "As the Fermi level rises through the gap, the defect's charge goes from +2 to +1, then 0, then −1, then −2. (+2/+1) lies 0.43 eV above the valence-band top and 3.70 eV below the conduction-band bottom. (+1/0) lies 1.12 eV above the valence-band top and 3.02 eV below the conduction-band bottom. (0/−1) lies 2.63 eV above the valence-band top and 1.50 eV below the conduction-band bottom. (−1/−2) lies 2.66 eV above the valence-band top and 1.48 eV below the conduction-band bottom.", "Counting from the valence-band top, the study from r²SCAN's energies, in HSE06's gap of 3.4 eV, has (+2/+1) at 0.11 eV; (+1/0) at 0.71 eV; (0/−1) at 2.00 eV; (−1/−2) at 2.05 eV. That puts (+2/+1) 3.31 eV, (+1/0) 2.71 eV, (0/−1) 1.42 eV and (−1/−2) 1.37 eV below HSE06's conduction-band bottom.", "At a charge of +2, it has 4 S at 2.12 to 2.51 Å, where Zn had 4 S at 2.33 Å. At a charge of +1, with one unpaired electron and 85% of the atoms' spin on three S, it has 3 S at 2.18 to 2.62 Å, where Zn had 4 S at 2.33 Å, and lies 0.5 Å off the site. At a charge of 0, it has 3 S at 2.30 to 2.37 Å, where Zn had 4 S at 2.33 Å, and lies 0.8 Å off the site. At a charge of −1, with one unpaired electron and 60% of the atoms' spin on one S, it has 2 S at 2.11 to 2.57 Å, where Zn had 4 S at 2.33 Å, and lies 1.1 Å off the site. At a charge of −2, it has 1 S at 2.10 Å and 1 Zn at 2.27 Å, where Zn had 4 S at 2.33 Å, and lies 1.5 Å off the site, and one S atom has moved 0.9 Å away from the defect's site.", "At a charge of +2, DD-RSH-CAM leaves a force of 0.8 eV/Å, net of any in the perfect cell, on an atom, so that state might gain up to some tenths of an eV by relaxing.", "The charge −1 is stable by only 0.02 eV, which is within this method's error, so it may not be stable at all.", "Another form of this crystal is 2 meV per atom lower, so this one may be unstable to a distortion that this supercell can't hold."]}, "run_times": {"this_property": ["Our DFT code, r²SCAN DFPT permittivity and Born charges with their ground state (10 atoms, 100 k-points, 240-point k-mesh for the field's response in a reduced basis): 2.9 min on 16 vCPUs (AMD EPYC).", "Our DFT code, RPA@r²SCAN dielectric matrix at one q-point with its ground state (10 atoms, 4 k-points, 817 empty bands, 150 eV screening cutoff): 13 s on 16 vCPUs (AMD EPYC).", "Our DFT code, DD-RSH-CAM single point (10 atoms, 64 k-points): 29 s on 16 vCPUs (AMD EPYC).", "Our DFT code, r²SCAN single point (10 atoms, 64 k-points): 6 s on 4 vCPUs (Intel Xeon).", "Our DFT code, HSE06 single point (10 atoms, 64 k-points): 31 s on 16 vCPUs (Intel Xeon).", "Our DFT code, r²SCAN single point with band energies (10 atoms, 121 k-points, bands at 4 k-points): 17 s on 4 vCPUs (Intel Xeon).", "Our DFT code, r²SCAN DFPT Γ-point phonons, permittivity and Born charges with their ground state (10 atoms, 100 k-points, 240-point k-mesh for the field's response in a reduced basis): 8.2 min on 16 vCPUs (Intel Xeon).", "pydefect, finite-size charge corrections, 29 runs: 2 to 3 s each on 4 vCPUs (AMD EPYC), summing to 65 s.", "Its runs, timed or not, include those on the perfect crystal, and the semilocal search for the defect's structures."]}}